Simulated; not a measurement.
{"formula": "Sc2TiIn3", "space_group": "Cmmm", "property": "magnetic ground state among collinear orders", "method": {"name": "r²SCAN", "program": "dft", "known_error": "On metals with no moment on V to Ni or in an f shell in our tests, it told rightly whether a magnet has a net moment or is an antiferromagnet in 4 of 7, gave moments to 7 of 18 that have no magnetic order, and made weak magnets' moments several times too large. Its competing phases and elements may have used any of our builds. Put on one zero, their energies agreed within 0.13 meV per atom in nine of ten, but about one magnetic run in fifty ended in another state."}, "notes": ["The moments are spins alone, and a site's is that within a sphere whose radius is about 0.4 of its atom's shortest bond.", "A label such as Sc1 counts that element's sites, in the structure's order.", "r²SCAN can give a metal moments that are too large, or that the real one lacks, and can choose the wrong order."], "caution": "Some of these results are doubtful; see the notes after them.", "values": {"magnetic_order": "ferromagnetic", "kind_of_order_is_decided_in_this_method": true, "net_moment_μB_per_formula_unit": 0.72, "magnetisation_T": 0.066, "site_moments_μB": {"Sc1": -0.46, "Sc2": 0.34, "Sc3": -0.47, "Ti": 1.21}, "spin_polarisation_at_fermi_level_percent": -16}, "structure": {"cell": {"a": 4.398, "b": 13.197, "c": 8.787}, "sites": [["Sc", "2a", 0, 0, 0], ["Sc", "2d", 0, 0, 0.5], ["Sc", "4i", 0, 0.3341, 0], ["Ti", "4j", 0, 0.3278, 0.5], ["In", "4l", 0, 0.5, 0.2558], ["In", "8n", 0, 0.1678, 0.255]], "relaxed_in": "r²SCAN", "starting_structure": "a calculated one from the Alexandria database"}, "ground_state": {"method": "r²SCAN", "program": "dft", "energy_above_hull_meV_per_atom": 0}, "notes_on_the_results": {"notes": ["By their coarse meshes of k-points, the list's energies can be several meV off.", "The polarisation is averaged over about 0.1 eV, and is negative since it favours the minority spin.", "The opposed moments on Sc are too small to count in the order's name, and over 0.5 μB they would make it ferrimagnetic.", "This is the lowest state found from 14 collinear starts. The list's distances and energies, per Ti, are from rougher runs with fewer k-points, on the structure relaxed from parallel spins. With the full k-points, and relaxed only where that promised a gain, the best other state lies 5.1 meV per Ti higher. The list leaves out further states, from +35 up."]}}